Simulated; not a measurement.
{"series": "Ions by the loss of X from Ta(NH2)X, in the gas", "what_changes": "the ligand X", "about": "These values are gathered from the members' own records, and the series may have further members that aren't given here. A pair of members is compared in the methods that have both. The methods disagree on it if two put it in opposite orders, each by more than any stated margin, and it's otherwise too close to tell if one is within that margin. Signs are counted likewise. A percentage is null where the mean size is within the margin. Agreement between methods doesn't show that they're right.", "quantities": [{"quantity": "the threshold at 0 K of dissociative attachment, with the electron on what is lost, in eV", "methods_and_checks": ["A threshold is the least energy that an electron has to bring for the parts at rest, with no barrier or resonance calculated, and a negative one means that the step gives out energy. Single points in PySCF, in a triple-zeta basis with diffuse functions (quadruple zeta for CCSD(T)), on ωB97X-D3(BJ) structures, with a shared spin–orbit shift and, unless the value is vertical, zero-point energy. A member may never have been made. Each ion has the lowest form that any start reached. Other isomers weren't searched for, and may lie lower. Thresholds of attachment aren't checked against measurements."], "members": [{"member": "e⁻ + TaF(NH2) → Ta(NH2) + F⁻ (X = F)", "note": "The methods disagree on the spin of TaF(NH2): the quartet is lower in PBE0-D3(BJ), by up to 0.08 eV. The relaxed TaF(NH2) is taken as the doublet in every method. In the reference determinant of B2GP-PLYP-D3(BJ), TaF(NH2) is a mixture of spins (⟨S²⟩ is 1.31, against 0.75 for a pure doublet), which makes B2GP-PLYP-D3(BJ) less sure. Its own record has more doubts.", "ωB97M-V": 3.21, "PBE0-D3(BJ)": 3.22, "r²SCAN-D4": 3.36, "B2GP-PLYP-D3(BJ)": 3.18, "CCSD(T)": 3.18}, {"member": "e⁻ + TaCl(NH2) → Ta(NH2) + Cl⁻ (X = Cl)", "note": "The methods disagree on the spin of TaCl(NH2): the quartet is lower in PBE0-D3(BJ) and r²SCAN-D4, by up to 0.13 eV. The relaxed TaCl(NH2) is taken as the doublet in every method. In ωB97M-V, TaCl(NH2) is a mixture of spins (⟨S²⟩ is 0.95, against 0.75 for a pure doublet), and no energy is corrected for that. Its own record has more doubts.", "ωB97M-V": 1.43, "PBE0-D3(BJ)": 1.48, "r²SCAN-D4": 1.54, "B2GP-PLYP-D3(BJ)": 1.52, "CCSD(T)": 1.43}, {"member": "e⁻ + Ta(NH2)2 → Ta(NH2) + NH2⁻ (X = NH2, amido)", "note": "In the reference determinant of B2GP-PLYP-D3(BJ), Ta(NH2) is a mixture of spins (⟨S²⟩ is 2.20, against 2.00 for a pure triplet), which makes B2GP-PLYP-D3(BJ) less sure.", "ωB97M-V": 3.71, "PBE0-D3(BJ)": 3.78, "r²SCAN-D4": 3.75, "B2GP-PLYP-D3(BJ)": 3.81, "CCSD(T)": 3.65}], "agreement": {"margin": 0.05, "all methods": {"on_each_member's_sign": {"agree": 3, "disagree": 0}, "on_each_pair's_order": {"agree": 3, "disagree": 0}}, "PBE0-D3(BJ) against ωB97M-V": {"on_each_member's_sign": {"agree": 3, "disagree": 0}, "on_each_pair's_order": {"agree": 3, "disagree": 0}, "mean_difference": 0.0433, "mean_absolute_difference_as_percent_of_the_mean_size": 1.6, "mean_absolute_difference_in_changes_between_members_as_percent_of_their_mean_size": 2.6}, "r²SCAN-D4 against ωB97M-V": {"on_each_member's_sign": {"agree": 3, "disagree": 0}, "on_each_pair's_order": {"agree": 3, "disagree": 0}, "mean_difference": 0.1, "mean_absolute_difference_as_percent_of_the_mean_size": 3.6, "mean_absolute_difference_in_changes_between_members_as_percent_of_their_mean_size": 4.8}, "B2GP-PLYP-D3(BJ) against ωB97M-V": {"on_each_member's_sign": {"agree": 3, "disagree": 0}, "on_each_pair's_order": {"agree": 3, "disagree": 0}, "mean_difference": 0.0533, "mean_absolute_difference_as_percent_of_the_mean_size": 2.6, "mean_absolute_difference_in_changes_between_members_as_percent_of_their_mean_size": 5.7}, "CCSD(T) against ωB97M-V": {"on_each_member's_sign": {"agree": 3, "disagree": 0}, "on_each_pair's_order": {"agree": 3, "disagree": 0}, "mean_difference": -0.03, "mean_absolute_difference_as_percent_of_the_mean_size": 1.1, "mean_absolute_difference_in_changes_between_members_as_percent_of_their_mean_size": 2.6}}}, {"quantity": "the threshold at 0 K of dissociative ionisation, in eV", "methods_and_checks": ["A threshold is the least energy that an electron has to bring for the parts at rest, with no barrier or resonance calculated, and a negative one means that the step gives out energy. Single points in PySCF, in a triple-zeta basis with diffuse functions (quadruple zeta for CCSD(T)), on ωB97X-D3(BJ) structures, with a shared spin–orbit shift and, unless the value is vertical, zero-point energy. A member may never have been made. Each ion has the lowest form that any start reached. Other isomers weren't searched for, and may lie lower. The check that follows covers only the members that are marked as within it. On 16 measured thresholds of dissociative ionisation (of halomethanes, three hydrides and three carbonyls), ωB97M-V is off by a mean of 0.25 eV (2.1%), which passes the limit of 3% that was set beforehand, as do its trends."], "members": [{"member": "e⁻ + TaF(NH2) → Ta(NH2)⁺ + F + 2 e⁻ (X = F)", "note": "The methods disagree on the spin of TaF(NH2): the quartet is lower in PBE0-D3(BJ), by up to 0.08 eV. The relaxed TaF(NH2) is taken as the doublet in every method. In the reference determinant of B2GP-PLYP-D3(BJ), TaF(NH2) is a mixture of spins (⟨S²⟩ is 1.31, against 0.75 for a pure doublet), which makes B2GP-PLYP-D3(BJ) less sure. Its own record has more doubts.", "ωB97M-V": 13.55, "PBE0-D3(BJ)": 13.2, "r²SCAN-D4": 13.43, "B2GP-PLYP-D3(BJ)": 13.42, "CCSD(T)": 13.52}, {"member": "e⁻ + TaCl(NH2) → Ta(NH2)⁺ + Cl + 2 e⁻ (X = Cl)", "note": "The methods disagree on the spin of TaCl(NH2): the quartet is lower in PBE0-D3(BJ) and r²SCAN-D4, by up to 0.13 eV. The relaxed TaCl(NH2) is taken as the doublet in every method. In ωB97M-V, TaCl(NH2) is a mixture of spins (⟨S²⟩ is 0.95, against 0.75 for a pure doublet), and no energy is corrected for that. Its own record has more doubts.", "ωB97M-V": 12.02, "PBE0-D3(BJ)": 11.76, "r²SCAN-D4": 11.89, "B2GP-PLYP-D3(BJ)": 11.91, "CCSD(T)": 11.95}, {"member": "e⁻ + Ta(NH2)2 → Ta(NH2)⁺ + NH2 + 2 e⁻ (X = NH2, amido)", "note": "The doublet of Ta(NH2)⁺ lies too close to its quartet to be sure of its spin.", "ωB97M-V": 11.39, "PBE0-D3(BJ)": 11.08, "r²SCAN-D4": 11.07, "B2GP-PLYP-D3(BJ)": 11.34, "CCSD(T)": 11.37}], "agreement": {"margin": 0.05, "all methods": {"on_each_member's_sign": {"agree": 3, "disagree": 0}, "on_each_pair's_order": {"agree": 3, "disagree": 0}}, "PBE0-D3(BJ) against ωB97M-V": {"on_each_member's_sign": {"agree": 3, "disagree": 0}, "on_each_pair's_order": {"agree": 3, "disagree": 0}, "mean_difference": -0.307, "mean_absolute_difference_as_percent_of_the_mean_size": 2.5, "mean_absolute_difference_in_changes_between_members_as_percent_of_their_mean_size": 4.2}, "r²SCAN-D4 against ωB97M-V": {"on_each_member's_sign": {"agree": 3, "disagree": 0}, "on_each_pair's_order": {"agree": 3, "disagree": 0}, "mean_difference": -0.19, "mean_absolute_difference_as_percent_of_the_mean_size": 1.5, "mean_absolute_difference_in_changes_between_members_as_percent_of_their_mean_size": 9.3}, "B2GP-PLYP-D3(BJ) against ωB97M-V": {"on_each_member's_sign": {"agree": 3, "disagree": 0}, "on_each_pair's_order": {"agree": 3, "disagree": 0}, "mean_difference": -0.0967, "mean_absolute_difference_as_percent_of_the_mean_size": 0.8, "mean_absolute_difference_in_changes_between_members_as_percent_of_their_mean_size": 3.7}, "CCSD(T) against ωB97M-V": {"on_each_member's_sign": {"agree": 3, "disagree": 0}, "on_each_pair's_order": {"agree": 3, "disagree": 0}, "mean_difference": -0.04, "mean_absolute_difference_as_percent_of_the_mean_size": 0.3, "mean_absolute_difference_in_changes_between_members_as_percent_of_their_mean_size": 2.3}}}, {"quantity": "the threshold at 0 K of dissociative attachment, with the electron on what remains, in eV", "methods_and_checks": ["A threshold is the least energy that an electron has to bring for the parts at rest, with no barrier or resonance calculated, and a negative one means that the step gives out energy. Single points in PySCF, in a triple-zeta basis with diffuse functions (quadruple zeta for CCSD(T)), on ωB97X-D3(BJ) structures, with a shared spin–orbit shift and, unless the value is vertical, zero-point energy. A member may never have been made. Each ion has the lowest form that any start reached. Other isomers weren't searched for, and may lie lower. Thresholds of attachment aren't checked against measurements."], "members": [{"member": "e⁻ + TaF(NH2) → Ta(NH2)⁻ + F (X = F)", "note": "The methods disagree on the spin of TaF(NH2): the quartet is lower in PBE0-D3(BJ), by up to 0.08 eV. The relaxed TaF(NH2) is taken as the doublet in every method. In the reference determinant of B2GP-PLYP-D3(BJ), TaF(NH2) is a mixture of spins (⟨S²⟩ is 1.31, against 0.75 for a pure doublet), which makes B2GP-PLYP-D3(BJ) less sure.", "ωB97M-V": 6.38, "PBE0-D3(BJ)": 6.15, "r²SCAN-D4": 6.43, "B2GP-PLYP-D3(BJ)": 6.41, "CCSD(T)": 6.23}, {"member": "e⁻ + TaCl(NH2) → Ta(NH2)⁻ + Cl (X = Cl)", "note": "The methods disagree on the spin of TaCl(NH2): the quartet is lower in PBE0-D3(BJ) and r²SCAN-D4, by up to 0.13 eV. The relaxed TaCl(NH2) is taken as the doublet in every method. In ωB97M-V, TaCl(NH2) is a mixture of spins (⟨S²⟩ is 0.95, against 0.75 for a pure doublet), and no energy is corrected for that.", "ωB97M-V": 4.86, "PBE0-D3(BJ)": 4.72, "r²SCAN-D4": 4.89, "B2GP-PLYP-D3(BJ)": 4.89, "CCSD(T)": 4.65}, {"member": "e⁻ + Ta(NH2)2 → Ta(NH2)⁻ + NH2 (X = NH2, amido)", "ωB97M-V": 4.22, "PBE0-D3(BJ)": 4.04, "r²SCAN-D4": 4.07, "B2GP-PLYP-D3(BJ)": 4.33, "CCSD(T)": 4.07}], "agreement": {"margin": 0.05, "all methods": {"on_each_member's_sign": {"agree": 3, "disagree": 0}, "on_each_pair's_order": {"agree": 3, "disagree": 0}}, "PBE0-D3(BJ) against ωB97M-V": {"on_each_member's_sign": {"agree": 3, "disagree": 0}, "on_each_pair's_order": {"agree": 3, "disagree": 0}, "mean_difference": -0.183, "mean_absolute_difference_as_percent_of_the_mean_size": 3.6, "mean_absolute_difference_in_changes_between_members_as_percent_of_their_mean_size": 4.2}, "r²SCAN-D4 against ωB97M-V": {"on_each_member's_sign": {"agree": 3, "disagree": 0}, "on_each_pair's_order": {"agree": 3, "disagree": 0}, "mean_difference": -0.0233, "mean_absolute_difference_as_percent_of_the_mean_size": 1.5, "mean_absolute_difference_in_changes_between_members_as_percent_of_their_mean_size": 9.3}, "B2GP-PLYP-D3(BJ) against ωB97M-V": {"on_each_member's_sign": {"agree": 3, "disagree": 0}, "on_each_pair's_order": {"agree": 3, "disagree": 0}, "mean_difference": 0.0567, "mean_absolute_difference_as_percent_of_the_mean_size": 1.1, "mean_absolute_difference_in_changes_between_members_as_percent_of_their_mean_size": 3.7}, "CCSD(T) against ωB97M-V": {"on_each_member's_sign": {"agree": 3, "disagree": 0}, "on_each_pair's_order": {"agree": 3, "disagree": 0}, "mean_difference": -0.17, "mean_absolute_difference_as_percent_of_the_mean_size": 3.3, "mean_absolute_difference_in_changes_between_members_as_percent_of_their_mean_size": 2.8}}}]}